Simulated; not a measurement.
{"formula": "BaCu3O4", "space_group": "Cmmm", "property": "core-level shift in X-ray photoemission", "of": {"line": "Cu 2p", "reference": "copper, in space group 225"}, "method": {"name": "r²SCAN without spin–orbit coupling, with a core electron lifted to the lowest empty level on one atom in a supercell of 64 atoms, and the valence electrons relaxed (ΔSCF). Our own script subtracts the reference crystal's result", "program": "VASP 6.6.1, with our DFT code and pydefect 0.10.1 for a charged supercell's images", "known_error": "Our only tests on magnets were ten lines of Fe, Co, Ni, NiO, Co₃Sn₂S₂, CuBi₂O₄ and VN (to which r²SCAN gives moments), of which divalent Cu's lay 1.9 eV below the measured one with the electron lifted as here, and the others from 0.7 below to 0.4 above, while in ionic oxides without moments most lines were about 1 eV too high."}, "notes": ["Counted from the valence band's top, as the known error's measurements of such crystals are too, a shift tells as much of that top as of the atom's charge. Counted from the Fermi level, as most spectra are, the line would lie higher by up to that top's real distance from the conduction band. The top is r²SCAN's, whose error differs between kinds of state, so a small shift between two crystals with unlike tops may be the functional's.", "The sites of Cu are numbered as the structure lists them, and a value without a site is the mean over its atoms.", "A positive shift is a higher binding energy than the reference's. The initial-state part is from the level's depth in the ground state, and the screening part is positive where the hole is screened less well than in the reference. Satellites, vibrations and surfaces are left out.", "The reference was calculated at its measured structure.", "The remaining notes are on the crystal's structure and ground state.", "r²SCAN can choose the wrong magnetic order, or give one to a crystal that really has none."], "caution": "Some of these results are doubtful; see the notes after them.", "structure": {"cell": {"a": 5.508, "b": 10.973, "c": 3.955}, "sites": [["Ba", "2a", 0, 0, 0], ["Cu", "2c", 0.5, 0, 0.5], ["Cu", "4j", 0, 0.2472, 0.5], ["O", "8q", 0.2425, 0.3721, 0.5]], "relaxed_in": "r²SCAN", "starting_structure": "a calculated one from the Materials Project"}, "values": {"binding_energy_from_the_valence_band_top_eV": 931.56, "binding_energy_shift_eV": -1.14, "initial_state_part_eV": 0.14, "screening_part_eV": -1.28, "binding_energy_from_the_valence_band_top_by_site_eV": {"Cu1": 931.63, "Cu2": 931.53}, "binding_energy_shift_by_site_eV": {"Cu1": -1.07, "Cu2": -1.17}, "initial_state_part_by_site_eV": {"Cu1": 0.08, "Cu2": 0.16}, "screening_part_by_site_eV": {"Cu1": -1.15, "Cu2": -1.34}, "counted_from": "the valence band's top", "reference_counted_from": "the Fermi level"}, "ground_state": {"method": "r²SCAN", "program": "our DFT code", "energy_above_hull_meV_per_atom": 11, "magnetic_order": "antiferromagnetic"}, "notes_on_the_results": {"notes": ["Divalent Cu's line probably comes out about 2 eV too low, so even the shift's sign may be wrong.", "The spins were started in the crystal's antiferromagnetic order. The reference, copper, is calculated with no moments allowed, so any shift includes what the moments themselves do. The calculated moment on Cu, if it is real, would split the line into a multiplet. That is left out, since the level is averaged over both spins, so a spectrum's tallest peak may lie elsewhere. The hole changes its atom's valence moment from 0.5 to 0.0 μB at Cu1 and from 0.6 to 0.0 μB at Cu2. A real line then has satellites, and this is the energy of its best screened part.", "In r²SCAN, whose gaps are usually too narrow, the hole at Cu1 and Cu2 pulls an empty level down to the valence band, and electrons fall into it. That makes the energy less sure than usual. With the core electron taken out, the supercell's charge then spreads through that band, and a point charge's correction for its periodic images doesn't apply. So the energy is a neutral supercell's, in which the core electron stays, and which has no such correction. That stands for photoemission with the lowered level filled, since taking an electron from the valence band's top, far from the hole, costs nothing on this scale. If a real hole pulls such a level down too, its line has satellites, and this is the energy of its best screened part.", "The level's depth is from the crystal's own cell, and the screening part from two runs of the supercell with the same settings, with the hole and without. There the hole's atom is a species of its own, and the others may have softer PAW files. The neutral supercell was run beside a charged one, and is taken since its energy is lower than that one's with the correction. Its valence band's top is placed by a further run of the crystal's own cell, with the other atoms' PAW files.", "The remaining notes are on the crystal's structure and ground state.", "Learned potentials relaxed some other structures of this formula and put them higher, and DFT didn't calculate them, so one may still be lower.", "Without a U, the gap in r²SCAN of a compound with moments on an open d shell can be several times too narrow."]}, "run_times": {"this_property": ["Our DFT code, PBEsol+U DFPT permittivity and Born charges with their ground state (16 atoms, 160 k-points, 640-point k-mesh for the field's response in a reduced basis, spin-polarised): 5.7 min on 16 vCPUs (AMD EPYC).", "pydefect, image-charge correction: 1 s on 4 vCPUs (Intel Xeon).", "Its runs, timed or not, include those on its reference."]}}